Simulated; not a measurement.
{"formula": "Bi3S4Cl", "space_group": "C2/m", "property": "effective masses", "method": {"name": "r²SCAN+rVV10 without spin–orbit coupling or phonons, as the bare bands' conductivity masses, averaged over each edge's carriers at 300 K", "program": "The DFT code and BoltzTraP2 26.3.1", "known_error": "In our tests on two lead chalcogenides, of whose gaps spin–orbit coupling takes much, masses without it were about four times the measured ones or more."}, "notes": ["A carrier's mass is the harmonic mean over directions.", "The distance to the next band is the least at one k-point, among the states within 0.1 eV of the edge.", "Coordinates of k are in the reciprocal axes of the conventional cell.", "The remaining notes are on the crystal's structure and ground state.", "The ground state's two gaps alone don't show whether spin–orbit coupling has inverted the bands.", "Without spin–orbit coupling, the gap in r²SCAN+rVV10 of a compound of Pb, Bi or Po can be far wider than the real one, as it is in PbTe and Bi₂Te₃.", "With spin–orbit coupling a gap in r²SCAN+rVV10 is usually too narrow, unless the bands are inverted, so it needn't be nearer the real one than the gap without."], "caution": "Some of these results are doubtful; see the notes after them.", "structure": {"cell": {"a": 12.793, "b": 4.001, "c": 8.308, "beta": 112.88}, "sites": [["Bi", "2a", 0, 0, 0], ["Bi", "4i", 0.2011, 0, 0.7125], ["S", "4i", 0.1707, 0, 0.3329], ["S", "4i", 0.3634, 0, 0.0536], ["Cl", "2d", 0, 0.5, 0.5]], "relaxed_in": "r²SCAN+rVV10", "starting_structure": "a calculated one, made by putting other elements into a structure from the Materials Project or the Crystallography Open Database and relaxing it with the learned potential PET-OMat"}, "values": {"electron_mass_mₑ": 0.18, "electron_masses_by_direction_mₑ": {"along b": 0.13, "at 6° from a": 0.18, "at 6° from the normal to the ab plane": 0.28}, "electron_density_of_states_mass_mₑ": 0.18, "effective_density_of_conduction_states_at_300_K_per_cm3": 1.9e+18, "conduction_bottom_at": "zone-boundary point k = (1, 0, −0.5)", "distance_to_the_next_conduction_band_eV": 0.78, "hole_mass_mₑ": 0.38, "hole_masses_by_direction_mₑ": {"along b": 0.23, "along a": 0.37, "normal to the ab plane": 1.2}, "hole_density_of_states_mass_mₑ": 0.5, "effective_density_of_valence_states_at_300_K_per_cm3": 8.8e+18, "valence_top_at": "zone-boundary point k = (1, 0, 0)", "distance_to_the_next_valence_band_eV": 0.9}, "ground_state": {"method": "r²SCAN+rVV10", "program": "dft", "energy_above_hull_meV_per_atom": 11, "magnetic_order": "none"}, "notes_on_the_results": {"notes": ["Spin–orbit coupling, which is left out, takes much of HSE06's gap, so the real masses may be far from these, and even several times lighter."]}, "run_times": {"this_property": ["r²SCAN+rVV10 single point with band energies, 5 runs (8 atoms, 60 k-points): from 8 s to 11 s (both of those: bands at 320 k-points) on 16 vCPUs, summing to 47 s.", "BoltzTraP2, band interpolation and Boltzmann transport (8 atoms, 2 bands, 614 irreducible k-points): 7 s on 4 vCPUs (AMD EPYC).", "Together these used 13 vCPU-minutes."]}}